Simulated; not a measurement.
{"material": "amorphous Al₀.₅Ti₀.₅O₁.₅N₀.₁₇ on 3C-SiC", "family": "amorphous insulators on silicon, germanium and other cubic channels", "design": {"channel": "3C-SiC", "host": "Ti", "guest": "Al", "share": 0.5, "nitrogen": 0.1}, "what": "one periodic stack of amorphous Al₀.₅Ti₀.₅O₁.₅N₀.₁₇ and 3C-SiC(001), with two interfaces", "formula": "Al17Ti17C60N7O69Si70", "method": "A stack is periodic, with two abrupt interfaces on 3C-SiC(001), and has no native oxide, interlayer, hydrogen or fixed charge. Both of the channel's faces end in Si. The insulator has just enough extra anions to take the electrons of the faces' cut bonds. The insulator was melted and quenched between the faces by the learned potential PET-MAD, with every mass set to 25 u, under restraints that keep the channel whole, its back bonds free of anions, the anions apart and the film unpolarised. Then r²SCAN relaxed it for up to about eight steps at one k-point, with the channel's inner planes held, and lined up the two sides by the potentials at their atoms. The insulator's edges are medians over 6 cells of the glass alone, which PET-MAD quenched and r²SCAN relaxed. They are from PBE0 with 1/ε∞ of exact exchange, in one snapshot of PET-MAD's zero-point and 300 K vibrations. The channel's edges are HSE06's at r²SCAN's lattice, with the valence edge raised as spin–orbit coupling raises r²SCAN's. The code is our DFT code, but for the channel's lattice and spin–orbit shift and the glass's ε∞, which are VASP's.", "check_against_measurements": {"summary": "This method failed its check, against internal photoemission from one group on 12 channels and photoemission from seven groups on silicon. Between channels, a change in the insulator's conduction edge over the channel's valence edge was 0.68 eV off (root mean square), where 0.5 was allowed and predicting no change gives 0.70. A change of insulator was 0.69 eV off for electrons, against 0.64, and 0.87 for holes, against 0.92. Without silica, both were about twice as far off as predicting no change. Against internal photoemission, the conduction edges of insulators other than silica lay 0.5 eV too low on silicon, on average, and 0.5 eV too high on germanium. Barriers for holes were 0.7 eV too high on average, and Al₂O₃'s and HfO₂'s on silicon 0.9 to 2.3 eV too high. Nine of the alloy channels weren't compared, SiGe among them. The channel's gap, which the barrier for electrons subtracts, is unchecked, as are the density, the permittivity and the bonds.", "properties": {}}, "caveats": ["The potential feels no long-range field, and it sets where the ions near the interface end up, and so the interface's dipole. Melting eight pairs again in r²SCAN moved their mean barriers by up to 0.7 eV, and the standard errors leave that out.", "A stack has a gap if r²SCAN gives it over 0.3 eV at its one k-point. The others are averaged in, and the mean is unsound if they are the majority.", "By our own rule, a cell is partly crystallised if its cations' strongest Bragg peak is over half a perfect crystal's. Glassy ones have 0.15 to 0.4 of it, and some lie between.", "The hybrid's gaps of these glasses can miss those of real films by about 2 eV either way. Silica's is 9.9 eV against a measured 8.9 (Afanas'ev and Stesmans, 2000)."], "this_stack": {"electron_barrier_ev": 0.626, "hole_barrier_ev": 2.027, "r2scan_gap_at_one_k_point_ev": 1.577}, "mean_of_all_stacks": {"electron_barrier_ev": 0.93, "hole_barrier_ev": 1.72, "percent_with_a_gap": 100.0}, "partly_crystallised": false, "strongest_bragg_peak_of_the_cations": 0.209, "mean_atom_of_the_channel_faces": {"bonds_to_insulator_anions": 2.0, "bonds_to_insulator_cations": 0.0, "bonds_along_the_face": 0.0, "share_with_under_four_bonds": 0.0}, "largest_force_left_ev_angstrom": 0.117, "quench_ps": 13.8, "structure_from_learned_potential": {"lattice_angstrom": [[8.708, 4.354, 0.0], [-4.354, 8.708, 0.0], [0.0, 0.0, 29.706]], "sites_fractional": [["Si", 0.9735, 0.9941, 0.4433], ["Si", 0.3292, 0.1261, 0.444], ["Si", 0.204, 0.3975, 0.4382], ["Si", 0.4918, 0.5002, 0.4374], ["Si", 0.4193, 0.8064, 0.4441], ["Si", 0.6982, 0.9001, 0.4325], ["Si", 0.6141, 0.2044, 0.4346], ["Si", 0.8979, 0.3015, 0.4362], ["Si", 0.7745, 0.5932, 0.435], ["Si", 0.0595, 0.6876, 0.4472], ["C", 0.2553, 0.2523, 0.4016], ["C", 0.3488, 0.956, 0.4088], ["C", 0.4459, 0.6546, 0.4034], ["C", 0.55, 0.3527, 0.4011], ["C", 0.6534, 0.053, 0.399], ["C", 0.7438, 0.7465, 0.3993], ["C", 0.8454, 0.448, 0.401], ["C", 0.9517, 0.1471, 0.4037], ["C", 0.0448, 0.8467, 0.4087], ["C", 0.1427, 0.5531, 0.4071], ["Si", 0.1033, 0.1978, 0.3668], ["Si", 0.199, 0.9005, 0.3705], ["Si", 0.2954, 0.6036, 0.3681], ["Si", 0.4013, 0.3012, 0.365], ["Si", 0.4973, 0.0013, 0.3665], ["Si", 0.5938, 0.699, 0.3649], ["Si", 0.6978, 0.3994, 0.3645], ["Si", 0.8031, 0.1006, 0.3647], ["Si", 0.8991, 0.7982, 0.3664], ["Si", 0.9985, 0.5006, 0.3665], ["C", 0.15, 0.05, 0.3298], ["C", 0.45, 0.15, 0.3298], ["C", 0.35, 0.45, 0.3298], ["C", 0.65, 0.55, 0.3298], ["C", 0.55, 0.85, 0.3298], ["C", 0.85, 0.95, 0.3298], ["C", 0.75, 0.25, 0.3298], ["C", 0.05, 0.35, 0.3298], ["C", 0.95, 0.65, 0.3298], ["C", 0.25, 0.75, 0.3298], ["Si", 0.0, 0.0, 0.2931], ["Si", 0.3, 0.1, 0.2931], ["Si", 0.2, 0.4, 0.2931], ["Si", 0.5, 0.5, 0.2931], ["Si", 0.4, 0.8, 0.2931], ["Si", 0.7, 0.9, 0.2931], ["Si", 0.6, 0.2, 0.2931], ["Si", 0.9, 0.3, 0.2931], ["Si", 0.8, 0.6, 0.2931], ["Si", 0.1, 0.7, 0.2931], ["C", 0.25, 0.25, 0.2565], ["C", 0.35, 0.95, 0.2565], ["C", 0.45, 0.65, 0.2565], ["C", 0.55, 0.35, 0.2565], ["C", 0.65, 0.05, 0.2565], ["C", 0.75, 0.75, 0.2565], ["C", 0.85, 0.45, 0.2565], ["C", 0.95, 0.15, 0.2565], ["C", 0.05, 0.85, 0.2565], ["C", 0.15, 0.55, 0.2565], ["Si", 0.1, 0.2, 0.2199], ["Si", 0.2, 0.9, 0.2199], ["Si", 0.3, 0.6, 0.2199], ["Si", 0.4, 0.3, 0.2199], ["Si", 0.5, 1.0, 0.2199], ["Si", 0.6, 0.7, 0.2199], ["Si", 0.7, 0.4, 0.2199], ["Si", 0.8, 0.1, 0.2199], ["Si", 0.9, 0.8, 0.2199], ["Si", 1.0, 0.5, 0.2199], ["C", 0.15, 0.05, 0.1832], ["C", 0.45, 0.15, 0.1832], ["C", 0.35, 0.45, 0.1832], ["C", 0.65, 0.55, 0.1832], ["C", 0.55, 0.85, 0.1832], ["C", 0.85, 0.95, 0.1832], ["C", 0.75, 0.25, 0.1832], ["C", 0.05, 0.35, 0.1832], ["C", 0.95, 0.65, 0.1832], ["C", 0.25, 0.75, 0.1832], ["Si", 0.0, 0.0, 0.1466], ["Si", 0.3, 0.1, 0.1466], ["Si", 0.2, 0.4, 0.1466], ["Si", 0.5, 0.5, 0.1466], ["Si", 0.4, 0.8, 0.1466], ["Si", 0.7, 0.9, 0.1466], ["Si", 0.6, 0.2, 0.1466], ["Si", 0.9, 0.3, 0.1466], ["Si", 0.8, 0.6, 0.1466], ["Si", 0.1, 0.7, 0.1466], ["C", 0.25, 0.25, 0.1099], ["C", 0.35, 0.95, 0.1099], ["C", 0.45, 0.65, 0.1099], ["C", 0.55, 0.35, 0.1099], ["C", 0.65, 0.05, 0.1099], ["C", 0.75, 0.75, 0.1099], ["C", 0.85, 0.45, 0.1099], ["C", 0.95, 0.15, 0.1099], ["C", 0.05, 0.85, 0.1099], ["C", 0.15, 0.55, 0.1099], ["Si", 0.098, 0.2048, 0.0737], ["Si", 0.1984, 0.9026, 0.0732], ["Si", 0.3026, 0.6028, 0.0716], ["Si", 0.4002, 0.3035, 0.074], ["Si", 0.4985, 0.9986, 0.0733], ["Si", 0.5966, 0.6971, 0.0711], ["Si", 0.7015, 0.3991, 0.0731], ["Si", 0.8022, 0.0978, 0.0735], ["Si", 0.9007, 0.7992, 0.0726], ["Si", 0.9996, 0.5029, 0.0727], ["C", 0.1473, 0.0568, 0.0378], ["C", 0.4508, 0.1524, 0.0389], ["C", 0.3534, 0.4512, 0.0348], ["C", 0.6514, 0.5459, 0.0347], ["C", 0.5435, 0.848, 0.0327], ["C", 0.8516, 0.9488, 0.0359], ["C", 0.7538, 0.2469, 0.0372], ["C", 0.051, 0.3548, 0.0361], ["C", 0.9501, 0.6515, 0.0347], ["C", 0.2485, 0.7547, 0.0348], ["Si", 0.0024, 0.0025, 0.9994], ["Si", 0.295, 0.1226, 0.0044], ["Si", 0.1988, 0.4099, 0.9987], ["Si", 0.5121, 0.4717, 0.9972], ["Si", 0.3793, 0.8325, 0.9959], ["Si", 0.702, 0.8958, 0.9997], ["Si", 0.6051, 0.1864, 0.0031], ["Si", 0.9011, 0.3019, 0.0005], ["Si", 0.8, 0.6005, 0.9976], ["Si", 0.0987, 0.7022, 0.9971], ["Al", 0.1117, 0.2394, 0.7655], ["O", 0.8267, 0.9415, 0.4634], ["O", 0.8181, 0.3402, 0.6235], ["O", 0.4156, 0.5896, 0.5791], ["O", 0.7524, 0.145, 0.6999], ["Al", 0.8699, 0.9831, 0.6052], ["Ti", 0.5506, 0.0971, 0.5857], ["N", 0.152, 0.5531, 0.9655], ["O", 0.1811, 0.0203, 0.8895], ["O", 0.046, 0.8421, 0.6899], ["O", 0.7533, 0.8802, 0.6372], ["O", 0.2239, 0.7663, 0.5803], ["Ti", 0.0167, 0.5175, 0.7689], ["O", 0.1208, 0.5846, 0.814], ["O", 0.2451, 0.1816, 0.4869], ["O", 0.1582, 0.1471, 0.8153], ["Ti", 0.0751, 0.1998, 0.5172], ["O", 0.9009, 0.9257, 0.8185], ["O", 0.6128, 0.7619, 0.5623], ["O", 0.0891, 0.6088, 0.7189], ["O", 0.0342, 0.1506, 0.7206], ["O", 0.9058, 0.635, 0.4645], ["O", 0.5582, 0.3216, 0.9747], ["O", 0.4345, 0.1577, 0.729], ["O", 0.6134, 0.8471, 0.7936], ["Al", 0.9338, 0.4886, 0.6239], ["O", 0.7457, 0.0868, 0.5778], ["O", 0.7949, 0.8885, 0.7227], ["O", 0.6341, 0.642, 0.7226], ["O", 0.3609, 0.7064, 0.7662], ["O", 0.159, 0.8462, 0.8055], ["Al", 0.184, 0.8618, 0.9201], ["Ti", 0.2661, 0.6122, 0.6153], ["Ti", 0.4301, 0.3328, 0.7325], ["O", 0.0903, 0.5591, 0.5997], ["Al", 0.8181, 0.0607, 0.8498], ["O", 0.3581, 0.8329, 0.8555], ["Ti", 0.7613, 0.266, 0.7543], ["O", 0.2479, 0.2596, 0.9745], ["O", 0.123, 0.7232, 0.8848], ["Al", 0.1675, 0.5455, 0.9018], ["N", 0.3554, 0.7629, 0.494], ["Al", 0.1021, 0.0194, 0.6855], ["O", 0.3431, 0.7748, 0.9434], ["O", 0.3078, 0.4038, 0.6226], ["Al", 0.527, 0.7653, 0.747], ["O", 0.7544, 0.253, 0.4622], ["O", 0.5695, 0.86, 0.4626], ["Al", 0.398, 0.0298, 0.6893], ["Al", 0.6758, 0.9794, 0.6826], ["Al", 0.2685, 0.6975, 0.8258], ["N", 0.0628, 0.8599, 0.9684], ["Al", 0.2542, 0.9874, 0.8322], ["O", 0.4849, 0.1552, 0.4646], ["Ti", 0.9845, 0.7483, 0.8292], ["O", 0.4936, 0.5631, 0.9539], ["N", 0.5717, 0.2944, 0.5744], ["O", 0.953, 0.1541, 0.9743], ["O", 0.8409, 0.3853, 0.7098], ["Al", 0.4405, 0.6571, 0.9086], ["O", 0.3486, 0.449, 0.4636], ["Ti", 0.1867, 0.2611, 0.6266], ["O", 0.3421, 0.9896, 0.9751], ["Ti", 0.097, 0.1997, 0.8744], ["O", 0.9109, 0.2754, 0.5361], ["Ti", 0.412, 0.7893, 0.5485], ["O", 0.8622, 0.7099, 0.8716], ["O", 0.4384, 0.9847, 0.5574], ["O", 0.0454, 0.3525, 0.653], ["O", 0.0488, 0.3464, 0.4643], ["O", 0.5776, 0.7404, 0.8844], ["Ti", 0.5329, 0.9131, 0.8475], ["O", 0.9597, 0.3352, 0.7831], ["N", 0.613, 0.3758, 0.7543], ["O", 0.6364, 0.5454, 0.4636], ["O", 0.7409, 0.109, 0.7966], ["N", 0.8971, 0.6657, 0.774], ["O", 0.6297, 0.5635, 0.6302], ["O", 0.2552, 0.9402, 0.715], ["O", 0.2436, 0.3574, 0.7505], ["O", 0.0389, 0.0341, 0.4915], ["Ti", 0.041, 0.711, 0.5574], ["O", 0.7015, 0.9612, 0.8815], ["Al", 0.7388, 0.7839, 0.9055], ["O", 0.3291, 0.5729, 0.8714], ["O", 0.1572, 0.1996, 0.5717], ["Ti", 0.2243, 0.7509, 0.7187], ["O", 0.8488, 0.4476, 0.974], ["O", 0.1041, 0.7073, 0.4999], ["O", 0.918, 0.179, 0.8758], ["O", 0.6519, 0.0446, 0.9754], ["Al", 0.9029, 0.2366, 0.6728], ["Ti", 0.675, 0.4875, 0.6946], ["O", 0.1271, 0.3731, 0.888], ["Ti", 0.908, 0.7284, 0.7114], ["O", 0.8639, 0.5993, 0.5757], ["Al", 0.767, 0.2713, 0.5709], ["O", 0.5067, 0.395, 0.6759], ["O", 0.5248, 0.9018, 0.708], ["O", 0.5319, 0.062, 0.6461], ["O", 0.2508, 0.11, 0.6572], ["N", 0.751, 0.7532, 0.9668], ["O", 0.9456, 0.8601, 0.5716], ["Al", 0.7691, 0.9334, 0.7779], ["O", 0.3134, 0.6885, 0.6704], ["Ti", 0.7275, 0.7073, 0.6025], ["Ti", 0.5005, 0.4321, 0.6097], ["O", 0.4296, 0.0538, 0.8302], ["O", 0.9724, 0.0817, 0.6418], ["O", 0.8583, 0.6096, 0.6652]]}, "structure_after_r2scan": {"lattice_angstrom": [[8.708, 4.354, 0.0], [-4.354, 8.708, 0.0], [0.0, 0.0, 29.706]], "sites_fractional": [["Si", 0.9745, 0.9935, 0.4434], ["Si", 0.3307, 0.1247, 0.4439], ["Si", 0.205, 0.3979, 0.4379], ["Si", 0.4932, 0.4994, 0.4374], ["Si", 0.4208, 0.8048, 0.4447], ["Si", 0.6989, 0.9001, 0.4328], ["Si", 0.6152, 0.2041, 0.4347], ["Si", 0.8988, 0.3007, 0.4367], ["Si", 0.7762, 0.5938, 0.4354], ["Si", 0.0614, 0.6857, 0.4474], ["C", 0.2556, 0.2514, 0.402], ["C", 0.3492, 0.9547, 0.4094], ["C", 0.4464, 0.6541, 0.4038], ["C", 0.5508, 0.3522, 0.4012], ["C", 0.654, 0.0527, 0.3993], ["C", 0.744, 0.7465, 0.3996], ["C", 0.8465, 0.448, 0.4015], ["C", 0.9527, 0.1469, 0.4041], ["C", 0.0461, 0.8459, 0.4093], ["C", 0.1429, 0.5526, 0.4071], ["Si", 0.1035, 0.1977, 0.367], ["Si", 0.1994, 0.9, 0.3706], ["Si", 0.296, 0.6033, 0.3681], ["Si", 0.4016, 0.301, 0.3651], ["Si", 0.4981, 0.0012, 0.3668], ["Si", 0.5944, 0.6992, 0.3651], ["Si", 0.6988, 0.3995, 0.3648], ["Si", 0.8035, 0.1005, 0.3649], ["Si", 0.8993, 0.798, 0.3667], ["Si", 0.9986, 0.5006, 0.3666], ["C", 0.15, 0.05, 0.3298], ["C", 0.45, 0.15, 0.3298], ["C", 0.35, 0.45, 0.3298], ["C", 0.65, 0.55, 0.3298], ["C", 0.55, 0.85, 0.3298], ["C", 0.85, 0.95, 0.3298], ["C", 0.75, 0.25, 0.3298], ["C", 0.05, 0.35, 0.3298], ["C", 0.95, 0.65, 0.3298], ["C", 0.25, 0.75, 0.3298], ["Si", 0.0, 0.0, 0.2931], ["Si", 0.3, 0.1, 0.2931], ["Si", 0.2, 0.4, 0.2931], ["Si", 0.5, 0.5, 0.2931], ["Si", 0.4, 0.8, 0.2931], ["Si", 0.7, 0.9, 0.2931], ["Si", 0.6, 0.2, 0.2931], ["Si", 0.9, 0.3, 0.2931], ["Si", 0.8, 0.6, 0.2931], ["Si", 0.1, 0.7, 0.2931], ["C", 0.25, 0.25, 0.2565], ["C", 0.35, 0.95, 0.2565], ["C", 0.45, 0.65, 0.2565], ["C", 0.55, 0.35, 0.2565], ["C", 0.65, 0.05, 0.2565], ["C", 0.75, 0.75, 0.2565], ["C", 0.85, 0.45, 0.2565], ["C", 0.95, 0.15, 0.2565], ["C", 0.05, 0.85, 0.2565], ["C", 0.15, 0.55, 0.2565], ["Si", 0.1, 0.2, 0.2199], ["Si", 0.2, 0.9, 0.2199], ["Si", 0.3, 0.6, 0.2199], ["Si", 0.4, 0.3, 0.2199], ["Si", 0.5, 1.0, 0.2199], ["Si", 0.6, 0.7, 0.2199], ["Si", 0.7, 0.4, 0.2199], ["Si", 0.8, 0.1, 0.2199], ["Si", 0.9, 0.8, 0.2199], ["Si", 1.0, 0.5, 0.2199], ["C", 0.15, 0.05, 0.1832], ["C", 0.45, 0.15, 0.1832], ["C", 0.35, 0.45, 0.1832], ["C", 0.65, 0.55, 0.1832], ["C", 0.55, 0.85, 0.1832], ["C", 0.85, 0.95, 0.1832], ["C", 0.75, 0.25, 0.1832], ["C", 0.05, 0.35, 0.1832], ["C", 0.95, 0.65, 0.1832], ["C", 0.25, 0.75, 0.1832], ["Si", 0.0, 0.0, 0.1466], ["Si", 0.3, 0.1, 0.1466], ["Si", 0.2, 0.4, 0.1466], ["Si", 0.5, 0.5, 0.1466], ["Si", 0.4, 0.8, 0.1466], ["Si", 0.7, 0.9, 0.1466], ["Si", 0.6, 0.2, 0.1466], ["Si", 0.9, 0.3, 0.1466], ["Si", 0.8, 0.6, 0.1466], ["Si", 0.1, 0.7, 0.1466], ["C", 0.25, 0.25, 0.1099], ["C", 0.35, 0.95, 0.1099], ["C", 0.45, 0.65, 0.1099], ["C", 0.55, 0.35, 0.1099], ["C", 0.65, 0.05, 0.1099], ["C", 0.75, 0.75, 0.1099], ["C", 0.85, 0.45, 0.1099], ["C", 0.95, 0.15, 0.1099], ["C", 0.05, 0.85, 0.1099], ["C", 0.15, 0.55, 0.1099], ["Si", 0.0982, 0.2036, 0.0739], ["Si", 0.1987, 0.9017, 0.0733], ["Si", 0.3027, 0.6017, 0.0718], ["Si", 0.4005, 0.3024, 0.074], ["Si", 0.4986, 0.9981, 0.0734], ["Si", 0.5972, 0.6964, 0.0714], ["Si", 0.7016, 0.3983, 0.0732], ["Si", 0.8023, 0.0973, 0.0735], ["Si", 0.9008, 0.7986, 0.0727], ["Si", 0.9998, 0.5017, 0.0728], ["C", 0.1474, 0.0555, 0.0381], ["C", 0.4508, 0.1512, 0.0392], ["C", 0.3536, 0.4499, 0.0352], ["C", 0.6512, 0.5448, 0.0353], ["C", 0.544, 0.847, 0.0332], ["C", 0.8513, 0.948, 0.0363], ["C", 0.7534, 0.2459, 0.0375], ["C", 0.0508, 0.3532, 0.0364], ["C", 0.9501, 0.6499, 0.0353], ["C", 0.2492, 0.753, 0.0352], ["Si", 0.0025, 0.0011, 0.0001], ["Si", 0.2951, 0.1203, 0.0051], ["Si", 0.1991, 0.4072, 0.9995], ["Si", 0.5123, 0.4706, 0.9982], ["Si", 0.381, 0.8305, 0.997], ["Si", 0.7022, 0.8951, 0.0002], ["Si", 0.6048, 0.1857, 0.0035], ["Si", 0.9009, 0.3001, 0.0012], ["Si", 0.8002, 0.5981, 0.9986], ["Si", 0.0987, 0.6999, 0.9979], ["Al", 0.1256, 0.229, 0.7677], ["O", 0.8274, 0.9416, 0.4635], ["O", 0.8319, 0.328, 0.6261], ["O", 0.4279, 0.5772, 0.5809], ["O", 0.7668, 0.1318, 0.7018], ["Al", 0.8849, 0.9704, 0.6077], ["Ti", 0.5653, 0.0813, 0.5883], ["N", 0.1535, 0.5501, 0.9665], ["O", 0.1917, 0.0115, 0.8903], ["O", 0.061, 0.8308, 0.6929], ["O", 0.7688, 0.867, 0.6397], ["O", 0.2369, 0.7535, 0.5812], ["Ti", 0.0287, 0.508, 0.772], ["O", 0.13, 0.5739, 0.8177], ["O", 0.2489, 0.1731, 0.4883], ["O", 0.1708, 0.1356, 0.8167], ["Ti", 0.0807, 0.1956, 0.5176], ["O", 0.914, 0.9132, 0.8216], ["O", 0.6253, 0.7486, 0.5651], ["O", 0.101, 0.5966, 0.7216], ["O", 0.0493, 0.141, 0.7225], ["O", 0.9069, 0.6369, 0.4651], ["O", 0.5578, 0.3208, 0.9754], ["O", 0.4501, 0.1442, 0.7306], ["O", 0.6249, 0.8355, 0.7958], ["Al", 0.9485, 0.4752, 0.6261], ["O", 0.7605, 0.0753, 0.581], ["O", 0.8078, 0.8751, 0.7255], ["O", 0.6465, 0.6275, 0.7257], ["O", 0.3731, 0.6925, 0.7681], ["O", 0.1695, 0.834, 0.8066], ["Al", 0.1882, 0.8584, 0.9227], ["Ti", 0.278, 0.6006, 0.6169], ["Ti", 0.4442, 0.3187, 0.7353], ["O", 0.1034, 0.5456, 0.6007], ["Al", 0.8324, 0.0506, 0.852], ["O", 0.3696, 0.8238, 0.8556], ["Ti", 0.7764, 0.252, 0.7568], ["O", 0.2478, 0.2568, 0.9752], ["O", 0.1294, 0.7189, 0.887], ["Al", 0.1744, 0.5401, 0.9034], ["N", 0.3619, 0.7563, 0.4955], ["Al", 0.1171, 0.0084, 0.6879], ["O", 0.3478, 0.773, 0.9441], ["O", 0.3204, 0.3931, 0.6257], ["Al", 0.5397, 0.7521, 0.7497], ["O", 0.7551, 0.2526, 0.4625], ["O", 0.5705, 0.8602, 0.4631], ["Al", 0.4121, 0.0158, 0.6912], ["Al", 0.6907, 0.9659, 0.6853], ["Al", 0.2809, 0.6874, 0.8266], ["N", 0.0625, 0.8581, 0.9693], ["Al", 0.2648, 0.9764, 0.8336], ["O", 0.4858, 0.1558, 0.4646], ["Ti", 0.996, 0.737, 0.8329], ["O", 0.4955, 0.562, 0.9549], ["N", 0.583, 0.2796, 0.5783], ["O", 0.953, 0.1526, 0.9753], ["O", 0.8525, 0.3711, 0.7122], ["Al", 0.4454, 0.6557, 0.9097], ["O", 0.3494, 0.4481, 0.4636], ["Ti", 0.1996, 0.2484, 0.6283], ["O", 0.3408, 0.9865, 0.9759], ["Ti", 0.1112, 0.1924, 0.876], ["O", 0.9165, 0.2714, 0.5372], ["Ti", 0.4233, 0.7771, 0.5496], ["O", 0.8692, 0.6955, 0.8734], ["O", 0.4504, 0.9702, 0.5605], ["O", 0.0599, 0.3413, 0.6555], ["O", 0.0524, 0.3436, 0.465], ["O", 0.5857, 0.7334, 0.8854], ["Ti", 0.5444, 0.9062, 0.8493], ["O", 0.9745, 0.325, 0.7853], ["N", 0.6274, 0.3603, 0.7575], ["O", 0.6374, 0.5455, 0.4637], ["O", 0.7551, 0.0953, 0.7986], ["N", 0.9073, 0.6548, 0.7762], ["O", 0.6422, 0.5514, 0.633], ["O", 0.2695, 0.9293, 0.718], ["O", 0.2598, 0.3446, 0.7532], ["O", 0.0398, 0.0317, 0.4921], ["Ti", 0.0529, 0.6984, 0.5586], ["O", 0.7146, 0.9511, 0.8829], ["Al", 0.7467, 0.7744, 0.9069], ["O", 0.336, 0.5673, 0.8729], ["O", 0.1631, 0.1959, 0.5731], ["Ti", 0.2352, 0.7404, 0.7208], ["O", 0.8492, 0.4457, 0.9749], ["O", 0.1114, 0.694, 0.5006], ["O", 0.9328, 0.1699, 0.8773], ["O", 0.6511, 0.0438, 0.9759], ["Al", 0.9178, 0.2239, 0.6752], ["Ti", 0.6883, 0.4741, 0.6975], ["O", 0.1381, 0.3668, 0.8885], ["Ti", 0.9219, 0.7157, 0.7138], ["O", 0.8769, 0.5891, 0.5785], ["Al", 0.7792, 0.2596, 0.5739], ["O", 0.521, 0.3815, 0.6788], ["O", 0.5385, 0.887, 0.71], ["O", 0.5468, 0.0484, 0.6485], ["O", 0.2651, 0.0948, 0.6582], ["N", 0.7524, 0.7509, 0.9682], ["O", 0.9633, 0.8494, 0.5741], ["Al", 0.7824, 0.9187, 0.7808], ["O", 0.3232, 0.6787, 0.672], ["Ti", 0.7399, 0.6945, 0.6052], ["Ti", 0.5119, 0.42, 0.6128], ["O", 0.4401, 0.0452, 0.8319], ["O", 0.9873, 0.069, 0.6442], ["O", 0.8727, 0.5947, 0.668]]}, "definitions": "The barrier for holes is the channel's valence edge less the insulator's, and that for electrons is the insulator's conduction edge less the channel's. By our own rule, the glass's valence edge passes over one filled level for every 20 anions, which in oxides usually puts it 0.2 to 0.7 eV under the highest, and with nitrogen can put it further. Its conduction edge passes over up to as many empty levels that are spread over fewer than ten atoms.", "run_times": ["r²SCAN and HSE06 on the channel's crystal in our DFT code (8 atoms): 9 s on 16 vCPUs (AMD EPYC).", "melt, quench and vibrations of the glass with PET-MAD, 6 runs (112 atoms): 2,227 to 2,305 s each on 4 vCPUs (AMD EPYC).", "r²SCAN relaxation of the glass in our DFT code, 6 runs (112 atoms): 220 to 938 s each on 16 vCPUs (AMD EPYC).", "levels of the glass in our DFT code, once with HSE06 and twice with dielectric-dependent PBE0, 6 runs (112 atoms): 280 to 652 s each on 16 vCPUs (AMD EPYC).", "melt and quench of the insulator on the channel with PET-MAD, 10 runs (240 atoms): 618 to 1,605 s each on 16 vCPUs (AMD EPYC, Intel Xeon).", "r²SCAN relaxation of the stack in our DFT code, 10 runs (240 atoms): 84 to 164 s each on 16 vCPUs (AMD EPYC, Intel Xeon)."]}